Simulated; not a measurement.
{"formula": "InAl2P3", "space_group": "Cc", "property": "point defect", "of": {"defect": "Si on Al's site", "site": ["Al", "4a", 0.0002, 0.4172, 1]}, "method": {"name": "DD-RSH-CAM supercell at one k-point, with the atoms held where r²SCAN left them after a search in PBEsol, and corrected for its size", "program": "VASP 6.6.1, with our DFT code for the band gap and the permittivities, and pydefect 0.10.1 for the correction", "known_error": "Seventeen donors' levels were 0.19 eV from measured ones on average, but the six deeper than 0.1 eV were 0.4 off and the worst 1.7."}, "notes": ["Charges from +1 to −1 were calculated, in a supercell of 48 atoms whose images lie 10.5 Å apart. There, at one mean-value k-point, away from Γ, VASP relaxed eleven defect structures with PBEsol, and then, with r²SCAN, the best at each charge that the defect held. A relaxation stops, often at its first step in the second functional, once it is predicted to gain under 4 meV more in the first or 8 meV in the second, and that gain is counted. One that runs out of steps may have up to 50 meV left. The size correction (after Kumagai and Oba) uses a static permittivity of 10.4 to 10.5 by axis. Of two sites it is on the one that is lowest at a charge of +1, by 0.04 eV in PBEsol. Its other charges were started only there, and on another site its levels may differ.", "The remaining notes are on the crystal's structure and ground state.", "The gap in r²SCAN is typically 20 to 30% too narrow, by our tests."], "caution": "Some of these results are doubtful; see the notes after them.", "values": {"stable_charges": null, "transition_levels": null}, "structure": {"cell": {"a": 6.87, "b": 11.917, "c": 6.865, "beta": 109.34}, "sites": [["In", "4a", 0, 0.0863, 0], ["Al", "4a", 0.0002, 0.4172, 1], ["Al", "4a", 0.0007, 0.2535, 0.5006], ["P", "4a", 0.1067, 0.4179, 0.3672], ["P", "4a", 0.1331, 0.2609, 0.869], ["P", "4a", 0.137, 0.093, 0.3906]], "relaxed_in": "r²SCAN", "starting_structure": "a calculated one from the Alexandria database"}, "ground_state": {"method": "r²SCAN", "program": "our DFT code", "energy_above_hull_meV_per_atom": 3, "magnetic_order": "none"}, "notes_on_the_results": {"notes": ["VASP then ran DD-RSH-CAM on three of the defect's structures and on the perfect cell, with the atoms held. Those are the states that were stable in r²SCAN or might become so, and the hybrid hasn't tested any other charge. The valence-band top is the perfect cell's highest level, moved by r²SCAN's step from its k-point to the true top, and the gap of 2.5 eV is DD-RSH-CAM's by our DFT code. DD-RSH-CAM's share of exact exchange falls from 100% at short range to 12% at long range, which is the inverse of the crystal's electronic permittivity, and is half way between at 0.4 Å.", "Its levels in DD-RSH-CAM aren't settled, since at a charge of 0 a carrier has a wide orbital, which in so small a cell gains up to 0.2 eV too much by exchange with itself.", "Counting from the valence-band top, the study from r²SCAN's energies, in HSE06's gap of 2.3 eV, has (+1/0) shallow, about 0.043 eV from the conduction-band bottom by a hydrogen-like model.", "These further numbers aren't settled. By DD-RSH-CAM's own states, at +1, 0 and −1, (+1/0) lies 0.05 eV below the conduction-band bottom. The energy of so spread an electron depends on the cell. At its one k-point, the perfect crystal's lowest empty level lies 0.46 eV above the conduction-band bottom, and the electron gains up to 0.23 eV by exchange with itself."]}, "run_times": {"this_property": ["Our DFT code, r²SCAN DFPT permittivity and Born charges with their ground state (12 atoms, 4×4×4 k-mesh, 6×6×6 k-mesh for the density and further k-points of its own for the field's response): 79 s on 16 vCPUs (AMD EPYC).", "Our DFT code, RPA@r²SCAN dielectric matrix at one q-point with its ground state (12 atoms, 3 k-points, 1,106 empty bands, 150 eV screening cutoff): 45 s on 16 vCPUs (AMD EPYC).", "Our DFT code, DD-RSH-CAM single point (12 atoms, 36 k-points): 57 s on 16 vCPUs (Intel Xeon 6975P-C).", "Our DFT code, r²SCAN single point (12 atoms, 36 k-points): 9 s on 4 vCPUs (Intel Xeon 6975P-C).", "Our DFT code, HSE06 single point (12 atoms, 36 k-points): 42 s on 16 vCPUs (AMD EPYC).", "Our DFT code, r²SCAN single point with band energies (12 atoms, 80 k-points, bands at 4 k-points): 13 s on 4 vCPUs (Intel Xeon Platinum 8375C).", "Our DFT code, r²SCAN DFPT Γ-point phonons, permittivity and Born charges with their ground state (12 atoms, 4×4×4 k-mesh, 6×6×6 k-mesh for the density and further k-points of its own for the field's response): 7 s on one H100 GPU.", "pydefect, finite-size charge corrections, 13 runs: 2 to 3 s each on 4 vCPUs, summing to 28 s.", "Its runs, timed or not, include those on the perfect crystal, and the semilocal search for the defect's structures."]}}